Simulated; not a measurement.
{"material": "amorphous Si₈₂La₁₃Sr₅ oxynitride with 66% N", "family": "silicate glasses and oxynitrides", "design": {"base": "Si", "second": "La", "second_percent": 13, "third": "Sr", "third_percent": 5, "fourth": null, "fourth_percent": 0, "nitrogen": 66}, "nominal_atomic_percent": {"La": 5.38, "N": 38.7, "O": 19.93, "Si": 33.92, "Sr": 2.07}, "method": "One cell of this glass, which learned potentials quenched from the melt and DFT then relaxed. One cell's values scatter about the glass's. Springs kept the hot anions from pairing. So fast a quench leaves more disorder than a real glass has, and the composition may really crystallise or unmix. VASP then calculated the cells in r²SCAN+rVV10 at one k-point, without spin. A cell counts as relaxed if no force is over 0.15 eV/Å. A learned potential proposes how the ions follow a strain or a field, and directions in which it slides are pinned. That can leave one cell's modulus a fifth too high. The moduli are Voigt's averages, an upper bound. Neighbours are counted within 1.32 times the cation's usual distance to its three nearest anions, and their means are over the cations. The mean bond length averages each kind of bond's median. The formation energy is from the elements' crystals and molecules, whose runs had their own cutoff and k-meshes, with no correction. The electrons' responses are plain r²SCAN's. The spectrum is of independent electrons on a finer mesh, with the empty bands raised by HSE06's shift. Tauc's line is fitted where α is 30,000 to 200,000 per cm, and no gap is given where it ends well below the cells' lowest transitions. The index is at 633 nm, from ε∞ in a finite field, with that spectrum's dispersion.", "check_against_measurements": {"summary": "Against measurements on dense films and bulk glasses of oxides and oxynitrides, this method's mean error, and its root-mean-square error in a change, were: density 1% low and 5% (45 cases); Young's modulus 18% low and 21% (29 cases); index 1% high and 3% (34 cases); dielectric constant κ 3% low and 37% (76 cases); Tauc gap 13% low and 23% (31 cases, and 1 with no value). Over amorphous materials of all sorts, they were 1% high and 2% for 50 bond lengths, and 1% high and 13% for 53 coordination numbers. No formation energy or thermal conductivity was compared.", "properties": {"density": {"bar": "met", "least_change_taken_as_resolved": "12%"}, "Young's modulus": {"bar": "missed, with an error in a change of 21% (23% among films), against a bar of 11% and 64% for predicting no change", "least_change_taken_as_resolved": "26%"}, "refractive index": {"bar": "missed, with an error in a change of 4.1% among films, against a bar of 3.5% and 19% for predicting no change", "least_change_taken_as_resolved": "7%"}, "dielectric constant κ": {"bar": "missed, with an error in a change of 37% (45% among films), against a bar of 15% and 90% for predicting no change", "least_change_taken_as_resolved": "45%"}, "Tauc gap": {"bar": "missed, with an error in a change of 23%, against a bar of 9% and 39% for predicting no change", "least_change_taken_as_resolved": "26%"}, "mean bond length": {"bar": "missed, with an error in a change of 2.7% among films, against a bar of 2% and 22% for predicting no change", "least_change_taken_as_resolved": "4%"}, "mean coordination number": {"bar": "missed, with an error in a change of 13% (15% among films), against a bar of 10% and 69% for predicting no change", "least_change_taken_as_resolved": "17%"}}}, "atoms_in_the_cell": {"La": 6, "N": 38, "O": 20, "Si": 33, "Sr": 2}, "density_g_per_cm3": 3.66, "youngs_modulus_gpa": 113.519, "mean_coordination": 4.488, "mean_bond_length_angstrom": 1.973, "formation_energy_ev_per_atom": -1.801, "static_dielectric_constant": 12.343, "refractive_index": 1.965, "tauc_gap_ev": 4.172, "bulk_modulus_gpa": 103.205, "shear_modulus_gpa": 43.108, "electronic_dielectric_constant": 3.748, "hse06_gap_between_levels_at_gamma_ev": 3.799, "failures": [], "structure_from_the_learned_potential": {"cubic_cell_side_angstrom": 10.811, "positions_angstrom": {"La": [[7.281, 9.522, 10.46], [3.106, 3.828, 7.784], [6.089, 7.726, 3.453], [9.039, 3.655, 0.027], [5.169, 0.637, 8.564], [1.808, 9.395, 3.929]], "N": [[2.514, 10.659, 6.39], [6.337, 7.647, 6.032], [5.031, 1.168, 5.226], [2.719, 4.301, 10.334], [9.546, 8.546, 0.027], [2.056, 6.1, 1.696], [7.752, 5.36, 3.006], [4.253, 7.914, 1.362], [2.622, 2.648, 5.741], [8.704, 5.965, 9.573], [2.385, 9.308, 10.082], [1.772, 8.087, 7.757], [10.531, 3.139, 5.71], [2.42, 1.96, 1.164], [3.327, 7.198, 4.076], [8.874, 2.618, 3.143], [0.517, 8.047, 5.371], [10.517, 5.834, 6.271], [7.273, 3.46, 5.35], [4.423, 6.44, 7.014], [4.471, 9.252, 7.685], [4.938, 5.159, 4.958], [2.782, 0.915, 3.826], [6.345, 7.51, 8.925], [5.842, 2.879, 7.422], [7.499, 0.389, 9.062], [7.378, 1.911, 1.01], [6.089, 3.357, 2.942], [7.266, 0.472, 3.666], [4.98, 1.001, 2.241], [7.128, 5.419, 7.287], [0.727, 2.162, 3.264], [1.435, 4.489, 4.065], [8.639, 3.012, 8.007], [0.701, 6.664, 10.044], [2.117, 5.583, 6.314], [7.512, 0.984, 6.389], [10.441, 6.227, 3.332]], "O": [[3.507, 3.434, 3.195], [5.063, 9.627, 3.866], [8.853, 10.577, 1.683], [4.943, 10.089, 10.619], [2.921, 10.177, 1.696], [9.998, 1.031, 7.694], [9.57, 5.944, 1.012], [8.617, 7.143, 4.915], [4.7, 5.623, 2.355], [4.908, 3.016, 0.425], [0.719, 3.14, 8.254], [0.126, 9.137, 2.478], [8.319, 9.501, 5.486], [3.324, 1.916, 9.407], [10.584, 1.93, 0.482], [9.762, 0.7, 4.743], [0.453, 4.116, 1.512], [8.618, 7.782, 7.54], [8.455, 7.959, 2.345], [3.083, 6.721, 9.887]], "Si": [[7.999, 8.071, 6.087], [3.656, 9.297, 0.468], [5.542, 0.342, 3.748], [5.856, 2.313, 1.594], [8.969, 6.339, 2.486], [8.236, 0.224, 5.074], [4.816, 4.342, 3.419], [9.83, 6.906, 10.462], [3.269, 1.085, 5.453], [9.609, 9.08, 1.642], [3.307, 2.826, 10.786], [1.039, 7.003, 6.599], [2.873, 9.359, 7.326], [0.894, 5.268, 2.676], [7.61, 3.795, 3.649], [2.208, 2.848, 4.072], [6.256, 2.115, 5.926], [0.807, 2.471, 1.606], [2.01, 5.743, 10.777], [5.885, 5.914, 6.215], [8.165, 1.169, 2.318], [3.289, 0.863, 2.225], [1.905, 7.834, 9.472], [5.325, 7.844, 7.586], [0.718, 4.611, 5.601], [7.746, 6.632, 8.405], [10.169, 2.224, 4.254], [8.323, 1.212, 7.9], [3.531, 6.171, 5.446], [10.282, 2.683, 7.367], [10.222, 6.867, 4.894], [3.452, 6.808, 2.388], [7.347, 3.765, 7.117]], "Sr": [[1.01, 0.646, 9.551], [5.198, 5.875, 10.636]]}}, "structure_relaxed_by_dft": {"cubic_cell_side_angstrom": 10.814, "positions_angstrom": {"La": [[7.289, 9.504, 10.439], [3.153, 3.855, 7.778], [6.094, 7.702, 3.464], [9.033, 3.632, 0.027], [5.177, 0.637, 8.532], [1.797, 9.364, 3.937]], "N": [[2.55, 10.751, 6.636], [6.343, 7.657, 6.045], [5.016, 1.157, 5.234], [2.713, 4.304, 10.329], [9.529, 8.533, 0.029], [2.043, 6.106, 1.711], [7.721, 5.389, 3.025], [4.215, 7.929, 1.322], [2.638, 2.668, 5.748], [8.714, 5.932, 9.567], [2.478, 9.342, 9.865], [1.78, 8.044, 7.752], [10.527, 3.132, 5.697], [2.432, 1.985, 1.193], [3.326, 7.199, 4.076], [8.877, 2.632, 3.123], [0.515, 8.041, 5.367], [10.542, 5.826, 6.282], [7.265, 3.443, 5.336], [4.436, 6.424, 7.025], [4.513, 9.256, 7.697], [4.966, 5.185, 4.94], [2.767, 0.843, 3.871], [6.35, 7.475, 8.938], [5.846, 2.89, 7.413], [7.51, 0.401, 9.074], [7.365, 1.899, 1.012], [6.093, 3.374, 2.928], [7.256, 0.48, 3.67], [4.956, 1.008, 2.263], [7.163, 5.421, 7.258], [0.738, 2.16, 3.264], [1.417, 4.482, 4.067], [8.639, 3.006, 7.99], [0.687, 6.67, 10.079], [2.139, 5.566, 6.298], [7.503, 0.961, 6.39], [10.423, 6.212, 3.347]], "O": [[3.513, 3.447, 3.215], [5.079, 9.608, 3.85], [8.862, 10.582, 1.692], [4.97, 10.117, 10.619], [2.874, 10.199, 1.606], [9.999, 1.028, 7.67], [9.545, 5.934, 1.021], [8.613, 7.124, 4.934], [4.692, 5.647, 2.349], [4.912, 3.037, 0.432], [0.719, 3.138, 8.23], [0.137, 9.124, 2.454], [8.352, 9.492, 5.466], [3.343, 1.922, 9.418], [10.602, 1.943, 0.463], [9.748, 0.708, 4.724], [0.459, 4.122, 1.509], [8.61, 7.797, 7.552], [8.452, 7.967, 2.354], [3.072, 6.732, 9.917]], "Si": [[8.0, 8.08, 6.089], [3.671, 9.325, 0.415], [5.527, 0.334, 3.763], [5.846, 2.309, 1.604], [8.96, 6.341, 2.499], [8.23, 0.215, 5.067], [4.828, 4.358, 3.413], [9.812, 6.892, 10.471], [3.24, 1.068, 5.522], [9.607, 9.082, 1.635], [3.31, 2.833, 10.799], [1.064, 6.994, 6.587], [2.866, 9.42, 7.609], [0.885, 5.272, 2.688], [7.61, 3.801, 3.643], [2.21, 2.865, 4.088], [6.249, 2.101, 5.918], [0.816, 2.478, 1.607], [2.003, 5.739, 10.804], [5.899, 5.923, 6.216], [8.159, 1.166, 2.319], [3.266, 0.847, 2.248], [1.88, 7.801, 9.444], [5.329, 7.843, 7.598], [0.732, 4.594, 5.617], [7.755, 6.618, 8.405], [10.172, 2.228, 4.237], [8.326, 1.204, 7.89], [3.546, 6.176, 5.444], [10.273, 2.688, 7.347], [10.22, 6.854, 4.912], [3.441, 6.83, 2.385], [7.357, 3.77, 7.092]], "Sr": [[1.029, 0.734, 9.445], [5.194, 5.886, 10.646]]}}, "run_times": ["melt and quench on the learned potential PET-MAD-S 1.6 (with VASP's single points, to correct its pressure), 6 runs (97 to 104 atoms): 5,416 to 6,244 s each on 4 vCPUs (AMD EPYC).", "r²SCAN+rVV10 relaxation in VASP, 6 runs (97 to 104 atoms): 284 to 1,368 s each on 16 vCPUs (AMD EPYC, Intel Xeon).", "r²SCAN response to a field in VASP, 4 runs (97 to 104 atoms): 1,007 to 2,039 s each on 16 vCPUs (AMD EPYC, Intel Xeon).", "r²SCAN+rVV10 force constants in VASP, 4 runs (97 to 104 atoms): 597 to 833 s each on 16 vCPUs (AMD EPYC).", "r²SCAN+rVV10 elastic constants in VASP, 6 runs (97 to 104 atoms): 666 to 1,112 s each on 16 vCPUs (AMD EPYC, Intel Xeon).", "HSE06 levels in VASP, 4 runs (97 to 104 atoms): 154 to 226 s each on 16 vCPUs (AMD EPYC).", "r²SCAN optical spectrum in VASP, 4 runs (97 to 104 atoms): 567 to 1,106 s each on 16 vCPUs (AMD EPYC, Intel Xeon)."]}